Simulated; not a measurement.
{"material": "amorphous Hf₅₅Si₄₅ oxide", "nominal_atomic_percent": {"Hf": 18.33, "O": 66.67, "Si": 15.0}, "how_its_cells_were_made": "The learned potential PET-MAD-S 1.6 cooled 6 melts of about 100 atoms (starting temperature 4100 to 4500 K) at 90 to 99 K/ps, with its pressure corrected to DFT's, to 45% of their starting temperature, and then to 300 K in a few ps. VASP, in r²SCAN+rVV10 without spin, then relaxed each glass's atoms and volume at 0 K. Springs kept the hot anions from pairing. So fast a quench leaves more disorder than a real glass has, and the composition may really crystallise or unmix.", "cell": "Number 2 of 6. One cell's values scatter about the glass's.", "atoms_in_the_cell": {"Hf": 18, "O": 66, "Si": 15}, "structure": {"method": "A learned potential's quench, last relaxed in r²SCAN+rVV10 by our DFT code.", "cubic_cell_side_angstrom": 11.017, "positions_angstrom": {"Hf": [[8.76, 0.58, 1.79], [1.3, 6.57, 8.7], [4.69, 2.63, 2.87], [8.21, 5.78, 4.0], [7.29, 2.14, 4.95], [6.42, 2.13, 8.31], [0.96, 9.64, 4.27], [6.16, 9.76, 10.16], [5.6, 4.73, 6.38], [10.16, 3.15, 4.22], [5.99, 7.58, 4.9], [10.05, 1.94, 10.19], [1.14, 2.43, 1.43], [5.8, 10.68, 2.25], [0.88, 10.14, 7.87], [5.33, 6.04, 1.48], [2.51, 6.94, 5.96], [3.6, 0.43, 10.3]], "O": [[10.12, 9.64, 3.58], [6.36, 3.08, 10.03], [7.78, 10.18, 8.19], [10.72, 0.95, 8.17], [3.56, 4.95, 1.03], [8.19, 3.83, 4.3], [2.32, 0.61, 0.88], [5.98, 3.95, 1.6], [6.62, 0.74, 6.49], [2.82, 2.77, 2.49], [7.68, 10.16, 3.11], [8.28, 6.1, 10.33], [6.29, 6.28, 3.22], [4.46, 6.41, 5.52], [4.66, 10.04, 0.46], [8.84, 5.71, 2.14], [0.54, 7.7, 5.01], [2.09, 2.9, 7.62], [7.02, 6.01, 5.67], [9.41, 7.84, 0.97], [8.13, 7.9, 4.33], [9.22, 11.01, 10.32], [1.27, 0.46, 3.27], [6.59, 7.54, 0.71], [10.98, 3.52, 2.53], [10.32, 9.2, 8.67], [0.98, 10.5, 5.95], [1.95, 5.74, 4.44], [8.46, 1.93, 8.46], [6.31, 1.29, 3.39], [10.69, 5.58, 0.33], [1.41, 8.16, 7.48], [9.3, 3.74, 10.1], [8.54, 10.13, 5.65], [1.4, 5.34, 7.0], [0.28, 6.82, 2.58], [4.61, 6.3, 10.3], [5.49, 0.41, 9.25], [3.86, 7.15, 2.29], [10.53, 3.45, 7.59], [6.96, 3.3, 6.73], [5.39, 3.4, 4.64], [4.63, 3.39, 7.8], [5.34, 8.4, 9.0], [7.95, 2.15, 0.87], [4.0, 0.51, 3.01], [2.69, 4.72, 9.39], [2.52, 9.46, 2.45], [7.15, 10.58, 0.77], [3.41, 6.82, 7.94], [8.98, 1.56, 3.5], [0.78, 3.2, 5.36], [2.95, 8.5, 4.64], [10.47, 5.94, 8.85], [5.83, 5.88, 8.0], [8.05, 8.7, 10.02], [9.25, 1.92, 5.89], [5.32, 1.62, 1.04], [5.16, 9.03, 3.4], [2.03, 6.81, 10.53], [6.23, 9.08, 6.2], [3.51, 2.31, 9.86], [10.51, 1.19, 1.09], [10.22, 5.39, 4.54], [2.38, 10.62, 9.04], [0.8, 2.73, 10.55]], "Si": [[3.13, 5.65, 10.7], [10.12, 6.46, 1.54], [9.0, 9.83, 9.27], [0.95, 3.75, 6.84], [6.46, 2.73, 0.57], [3.63, 8.46, 3.14], [9.72, 2.03, 7.41], [2.57, 0.11, 2.4], [3.23, 3.32, 8.67], [9.68, 5.27, 10.08], [8.65, 9.43, 4.18], [4.84, 6.89, 8.74], [0.49, 6.32, 4.12], [8.08, 7.48, 0.1], [7.24, 10.25, 6.63]]}}, "density": {"method": "The volume that VASP's r²SCAN+rVV10 gave after the learned potential's quench.", "known_error": "It was 4% from the measured density (root mean square) in 45 oxide glasses and dense films.", "g_per_cm3": 5.82}, "thermal_conductivity": {"method": "Calculated by the harmonic theory of Allen and Feldman, in r²SCAN+rVV10 without spin, by our plane-wave PAW DFT code. That relaxed the cell's atoms again at its volume, to 0.003 eV/Å, and found its force constants by perturbation theory, at 500 eV and Γ. They were interpolated to 4×4×4 wavevectors, with the long-ranged forces of the Born charges. A mode's diffusivity sums its couplings to the others by the heat flux, and we gave that sum's delta function a Gaussian's standard deviation of 1.3 meV, which is four spacings of the lower half of the modes. The modes have Bose–Einstein statistics, and the structure is frozen at every temperature. Anharmonicity, the long free paths of sound waves, any electrons' heat and a film's interfaces are left out.", "known_error": "It usually reads low, and it failed its check on films. For about 55 bulk oxide glasses at room temperature, it gave a median 0.8 of the measured value, and 0.65 to 1.1 for eight in ten. About a quarter of those were measured as diffusivities, which we multiplied by our own heat capacities. For 19 oxide and nitride films the median was 0.8 too, but that range was 0.5 to 1.6, and it predicted the changes between one laboratory's films no better than assuming none. In–Zn and In–Ga–Zn oxides read 0.45 to 0.75, and no oxide of Hf or Zr could be checked. Other temperatures are nearly unchecked, and the cold values can be much lower still, as Si₃N₄'s was at 100 K.", "cautions": ["Some of these results are doubtful; see the notes after them."], "at_300_k_w_per_m_k": 0.602, "along_x_y_and_z_at_300_k_w_per_m_k": [0.59, 0.565, 0.65], "by_temperature_w_per_m_k": {"100 K": 0.312, "150 K": 0.42, "200 K": 0.499, "250 K": 0.557, "300 K": 0.602, "400 K": 0.663, "500 K": 0.701, "600 K": 0.726}, "notes_on_the_results": {"cautions": ["In this cell, some interpolated modes away from Γ are imaginary, and are left out."]}}, "dielectric_response": {"method": "Perturbation theory in r²SCAN+rVV10 by our DFT code, on a shifted 2×2×2 mesh, with the ions' part from the harmonic modes at Γ. One soft mode can dominate that part in a cell.", "known_error": "These weren't themselves checked against measurements. In 356 oxide cells both constants were a median 2% above those of a method in VASP, whose static constant erred by about 25% against measured oxides. That one was 1.6 to 1.8 times too high for five of nine films with much La or Zr, and only 0.4 to 0.6 of the four highest measured constants, those of Nb₂O₅, SrTa₂O₆, LaLuO₃ and a bismuth borate.", "electronic_dielectric_constant": 3.21, "static_dielectric_constant": 10.8, "mean_born_charges_e": {"Hf": 4.71, "O": -2.06, "Si": 3.42}}, "run_times": ["r²SCAN+rVV10 relaxation, perturbation theory with a field and Allen–Feldman sums in our DFT code (99 atoms): 681 s on 16 vCPUs (AMD EPYC)."]}